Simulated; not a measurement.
{"formula": "ZnS", "space_group": "P3m1", "property": "pair of antisites", "of": {"defect": "S and Zn on each other's sites", "ends_as": "another defect, in which an exchanged atom lies far from the site that it was given", "charge": 0}, "method": {"name": "r²SCAN supercell, relaxed in a fixed cell", "program": "dft", "known_error": "It wasn't checked against measurement; in our tests larger cells changed it by up to 0.52 eV, and may change it by more where the two atoms aren't neighbours or leave their sites."}, "notes": ["Two nearby atoms of unlike elements, from among S and Zn, were exchanged in a supercell of 112 atoms that repeats every 10.1 Å, and all atoms were relaxed in the fixed cell.", "Only the neutral defect was calculated, though in a crystal with a gap a charged one may cost less.", "An element's sites are numbered in the order in which the structure lists them.", "The remaining notes are on the crystal's structure and ground state.", "The gap in r²SCAN is typically 20 to 30% too narrow, by our tests."], "caution": "Some of these results are doubtful; see the notes after them.", "values": {"energy_to_exchange_two_nearby_atoms_eV": 7.41}, "structure": {"cell": {"a": 3.81, "c": 24.91}, "sites": [["Zn", "1a", 0, 0, 0], ["Zn", "1a", 0, 0, 0.2504], ["Zn", "1a", 0, 0, 0.6253], ["Zn", "1b", "1/3", "2/3", 0.1251], ["Zn", "1b", "1/3", "2/3", 0.3755], ["Zn", "1b", "1/3", "2/3", 0.7502], ["Zn", "1c", "2/3", "1/3", 0.5004], ["Zn", "1c", "2/3", "1/3", 0.8751], ["S", "1a", 0, 0, 0.0937], ["S", "1a", 0, 0, 0.3442], ["S", "1a", 0, 0, 0.719], ["S", "1b", "1/3", "2/3", 0.2189], ["S", "1b", "1/3", "2/3", 0.4691], ["S", "1b", "1/3", "2/3", 0.8439], ["S", "1c", "2/3", "1/3", 0.594], ["S", "1c", "2/3", "1/3", 0.9688]], "relaxed_in": "r²SCAN", "starting_structure": "a calculated one from the Materials Project"}, "ground_state": {"method": "r²SCAN", "program": "dft", "energy_above_hull_meV_per_atom": 0, "magnetic_order": "none"}, "notes_on_the_results": {"notes": ["The cheapest pair that stays exchanged is S4–Zn4 (4.47 Å), whose exchange takes 7.41 eV.", "The exchanged Zn ends 2.0 Å and the exchanged S ends 1.6 Å from the site that it was given, so the energy is that of what the swap turns into, and not of a plain pair of antisites. The distances that shorten by 0.4 Å or more, to under 3.6 Å, are 1 S–Zn from 4.47 to 2.30 Å, 1 S–Zn from 3.82 to 2.34 Å, 1 S–Zn from 3.82 to 2.46 Å, 2 S–Zn from 3.86 to 3.02 Å, 3 Zn–Zn from 3.81 to 3.35 Å, 2 Zn–Zn from 4.47 to 3.43 Å and 7 more, which may include new bonds. In all, 2 Zn and 2 S move by 0.6 to 2.0 Å.", "The crystal's gap in r²SCAN is 2.72 eV, and the swap leaves 2.0 electrons in it, about 0.5 eV above the valence band.", "A learned potential (PET-OMat) gave DFT its first guesses. It also pushed the atoms around this pair to look for other minima, and the lowest that it reached in that way led DFT to the form that counts. Also relaxed: S7–Zn5 (5.87 Å), 0.25 eV higher; S4–Zn4 (4.47 Å) from its first guess, 0.26 eV higher; S4–Zn5 (5.45 Å), 0.26 eV higher; S1–Zn2 (5.46 Å), 0.37 eV higher; S2–Zn2 (4.47 Å), 0.66 eV higher; S8–Zn4 (4.47 Å), 0.68 eV higher; S5–Zn5 (4.47 Å), 0.72 eV higher; S3–Zn3 (4.47 Å), 0.77 eV higher; S6–Zn6 (4.47 Å), 0.77 eV higher; S8–Zn8 (4.47 Å), 0.77 eV higher; S2–Zn7 (4.47 Å), 0.82 eV higher; S5–Zn3 (4.47 Å), 0.83 eV higher; and 3 more. S4–Zn4 (2.34 Å), S6–Zn1 (4.47 Å), S2–Zn2 (2.34 Å), S1–Zn4 (2.33 Å), S8–Zn1 (2.33 Å), S3–Zn6 (2.33 Å), S5–Zn7 (2.33 Å), S6–Zn8 (2.33 Å), S7–Zn3 (2.33 Å), S4–Zn2 (2.34 Å), S2–Zn5 (2.33 Å), S5–Zn5 (2.33 Å), S6–Zn6 (2.33 Å), S8–Zn8 (2.33 Å), S7–Zn7 (2.33 Å), S3–Zn3 (2.33 Å), S1–Zn1 (2.33 Å), S1–Zn2 (3.90 Å), S4–Zn5 (3.90 Å) and S7–Zn7 (4.47 Å) don't count, since on relaxing one of the two atoms goes back to its own site, or to another site of its element, or a like atom takes the site that it left. But the exchange of S7–Zn7 (4.47 Å) then leaves another defect, with an atom of Zn 2.6 Å from the nearest Zn site. That takes only about 3.6 eV, on the relaxation's k-points and with no further check, so the crystal may disorder more easily than its swap suggests. Further pairs were relaxed only with that potential, which puts S6–Zn4 (7.01 Å), S6–Zn4 (7.97 Å), S8–Zn2 (7.35 Å) and 10 more higher, though it can misrank them, but can't rule out S4–Zn2 (4.47 Å), S1–Zn4 (4.47 Å), S5–Zn2 (5.88 Å) and 13 more."]}, "run_times": {"this_property": ["The learned potential PET-OMat, relaxations of a supercell with an antisite pair, 2 runs (112 atoms): 3.2 min (19 defect positions) and 8.2 min (45 defect positions) on 16 vCPUs (AMD EPYC).", "r²SCAN relaxation in a fixed cell, 40 runs (112 atoms, 4 k-points): from 31 s (6 steps) to 5.3 min (37 steps) on 16 vCPUs, summing to 70 min.", "r²SCAN single point, 78 runs (112 atoms): from 39 s to 80 s (both of those: 4 k-points, spin-polarised) on 16 vCPUs (AMD EPYC), summing to 73 min.", "r²SCAN single point, 2 runs (16 atoms): 12 s (28 k-points) and 21 s (63 k-points) on 4 vCPUs (AMD EPYC).", "Together these used 41 vCPU-hours.", "Its runs, timed or not, include those on the perfect crystal."]}}